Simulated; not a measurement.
{"formula": "Y2Pd2Al", "space_group": "Immm", "property": "Bader charges", "method": {"name": "r²SCAN, with Bader's analysis of the density", "program": "our DFT code", "known_error": "In our tests on over 100 crystals, our DFT code's and VASP's mean charges of an element differed by 0.01 e in the median, and by about 0.3 e at most, in perchlorates, where our DFT code's match a calculation with all the electrons."}, "notes": ["A Bader charge is not an oxidation state: in a salt it's usually smaller, and in an alloy it also counts how the atoms share the space.", "Our own script averages the atoms' charges, and gives any maximum of the density on a bond between two like atoms of a non-metal or metalloid to those atoms.", "Electrons between the atoms, as in an electride, count as an atom's unless the density has a maximum there."], "values": {"mean_charges_e": {"Y": 1.63, "Pd": -1.88, "Al": 0.49}, "mean_basin_volumes_Å3": {"Y": 16.4, "Pd": 27.2, "Al": 17.3}}, "structure": {"cell": {"a": 4.322, "b": 5.671, "c": 8.523}, "sites": [["Y", "4i", 0, 0, 0.2982], ["Pd", "4g", 0, 0.2595, 0], ["Al", "2b", 0, 0.5, 0.5]], "relaxed_in": "r²SCAN", "starting_structure": "a calculated one from the Alexandria database"}, "ground_state": {"method": "r²SCAN", "program": "our DFT code", "energy_above_hull_meV_per_atom": 24, "magnetic_order": "none"}, "run_times": {"this_property": ["Our DFT code, r²SCAN single point with Bader charges (5 atoms, 864 k-points): 36 s on 4 vCPUs (Intel Xeon)."]}}